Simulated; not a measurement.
{"formula": "Na5AlS4", "space_group": "P2_1/m", "property": "relaxed structure and formation energy", "method": {"name": "r²SCAN", "program": "dft", "known_error": "On compounds other than oxides and halides in our tests, it missed measured formation enthalpies by 0.06 eV per atom and volumes by 1.6% on average. Its competing phases and elements may have used any of our builds. Put on one zero, their energies agreed within 0.13 meV per atom in nine of ten, but about one magnetic run in fifty ended in another state."}, "notes": ["A learned potential took the relaxation's first steps, and DFT finished it. No distortion of lower symmetry was looked for, except any that an order of spins or orbitals brings, so the crystal may be unstable against one.", "The hull is built from a list of measured and predicted phases of these elements, in the same method. Most of those were relaxed by a learned potential and then loosely by DFT, which in a few left the potential's cell as it was.", "A label such as Na1 counts that element's sites, in the structure's order.", "The formation energy is relative to bcc Na, fcc Al and orthorhombic S₈.", "The gap in r²SCAN is typically 20 to 30% too narrow, by our tests."], "values": {"formation_energy_eV_per_atom": -1.366, "energy_above_hull_meV_per_atom": 9, "cohesive_energy_eV_per_atom": 3.44, "band_gap_eV": 3.38, "gap_is_direct": false, "least_direct_gap_eV": 3.43, "density_g_per_cm3": 2.03, "volume_Å3_per_atom": 22.07, "magnetic_order": "none", "dimensions_of_bonding": 3, "is_polar": false, "nearest_neighbours_Å": {"Al–S": 2.27, "Na–S": 2.64}, "neighbours": {"Na1": "6 S (2 at 2.81, 2 at 2.98 and 2 at 3.27 Å) [NaS₆ octahedron, uneven bonds, angles 80 to 100°]", "Na2": "5 S (1 at 2.81, 2 at 2.83 and 2 at 3.18 Å) [NaS₅ square pyramid]", "Na3": "4 S (1 at 2.64, 2 at 2.80 and 1 at 2.84 Å) [NaS₄, with angles of 86, 107, 116 and 119°]", "Na4": "4 S at 2.66 to 2.85 Å [NaS₄, with angles of 86, 109, 112 and 125°]", "Al": "4 S (1 at 2.27, 1 at 2.28 and 2 at 2.30 Å) [AlS₄ tetrahedron]", "S1": "1 Al at 2.27 Å and 6 Na (4 at 2.64 to 2.81 and 2 at 3.27 Å)", "S2": "1 Al at 2.28 Å and 5 Na (2 at 2.71, 2 at 2.81 and 1 at 2.84 Å)", "S3": "1 Al at 2.30 Å and 6 Na at 2.76 to 3.18 Å"}, "shortest_distances_of_other_pairs_Å": {"Na–Na": 3.21, "Na–Al": 3.29}, "lowest_mixture_of_other_formulas": [{"formula": "Na3AlS3", "space_group": "P2_1/c", "share_of_atoms": 0.7, "formation_energy_eV_per_atom": -1.404}, {"formula": "Na2S", "space_group": "Fm-3m", "share_of_atoms": 0.3, "formation_energy_eV_per_atom": -1.274, "structure_is_from": "the Materials Project"}], "energy_above_that_mixture_meV_per_atom": -1}, "structure": {"cell": {"a": 6.704, "b": 8.573, "c": 7.681, "beta": 91.36}, "sites": [["Na", "2a", 0, 0, 0], ["Na", "2e", 0.0383, 0.25, 0.4658], ["Na", "2e", 0.3299, 0.25, 0.8456], ["Na", "4f", 0.3476, 0.5289, 0.3348], ["Al", "2e", 0.6423, 0.25, 0.1827], ["S", "2e", 0.3032, 0.25, 0.1883], ["S", "2e", 0.7505, 0.25, 0.904], ["S", "4f", 0.2354, 0.5314, 0.6782]], "relaxed_in": "r²SCAN", "before_relaxation": {"source": "a guess, made by putting other elements into another crystal's structure, and relaxing or resizing it with learned potentials", "space_group": "P2_1/m", "cell": {"a": 6.699, "b": 8.611, "c": 7.684, "beta": 91.35}, "sites": [["Na", "2a", 0, 0, 0], ["Na", "2e", 0.0392, 0.25, 0.4634], ["Na", "2e", 0.3279, 0.25, 0.8427], ["Na", "4f", 0.3476, 0.528, 0.3342], ["Al", "2e", 0.6418, 0.25, 0.1811], ["S", "2e", 0.3027, 0.25, 0.1864], ["S", "2e", 0.7495, 0.25, 0.9026], ["S", "4f", 0.2358, 0.5327, 0.6791]]}}, "notes_on_the_results": {"notes": ["Through its 4 to 6 S, each Na shares edges with 4 to 8 Na and 1 to 2 Al, and corners with 9 to 12 Na (Na–S–Na 80 to 163°) and 2 to 3 Al. Through its 4 S, Al shares edges with 6 Na, and corners with 11 Na.", "The crystal lies 9 meV per atom above another structure of this formula, one from OQMD in space group Pbca. That structure has a formation energy of −1.375 eV per atom and 22.8 Å³ per atom, and is listed with 80 atoms in its primitive cell. On its own mesh of k-points, that structure's gap is 3.3 eV in r²SCAN.", "The relaxed crystal is itself among the listed phases, one built by analogy with a form of Na₅InS₄.", "No moments survive from a start with parallel spins.", "The band gap is indirect, from the zone-boundary point k = (0.5, 0, 0) to Γ. The least direct gap lies at Γ. Here k is in the reciprocal axes of the conventional cell."]}, "run_times": {"relaxation_and_ground_state": ["The learned potential PET-MAD, first guess at the structure, which DFT may not use (20 atoms): 13 s on 4 vCPUs (AMD EPYC).", "r²SCAN single point (20 atoms, 24 k-points, spin-polarised): 23 s on 4 vCPUs (Intel Xeon).", "r²SCAN single point (20 atoms, 90 k-points): 12 s on 16 vCPUs (Intel Xeon).", "r²SCAN relaxation (20 atoms, 24 k-points, 4 steps): 14 s on 16 vCPUs (Intel Xeon).", "r²SCAN single point with band energies, 2 runs (20 atoms, 24 k-points): 9 s (bands at 20 k-points) and 37 s (bands at 71 k-points) on 16 vCPUs (Intel Xeon).", "Together these used 22 vCPU-minutes."]}}